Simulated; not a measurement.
{"formula": "(C4H10N2)(C6H6O2)", "space_group": "P-1", "property": "Bader charges", "method": {"name": "r²SCAN+rVV10, with Bader's analysis of the density", "program": "our DFT code", "known_error": "In our tests on over 100 crystals, our DFT code's and VASP's mean charges of an element differed by 0.01 e in the median, and by about 0.3 e at most, in perchlorates, where our DFT code's match a calculation with all the electrons."}, "notes": ["Sites are numbered by element in the order of the structure's list, and are given only where an element's atoms differ by 0.05 e or more.", "A Bader charge is not an oxidation state: in a salt it's usually smaller, and in an alloy it also counts how the atoms share the space.", "Our own script averages the atoms' charges, and gives any maximum of the density on a bond between two like atoms of a non-metal or metalloid to those atoms.", "The remaining notes are on the crystal's structure and ground state.", "In a crystal of molecules, the gap in r²SCAN+rVV10 was typically 35 to 45% narrower than by G₀W₀ in our tests."], "values": {"mean_charges_e": {"C": 0.22, "H": 0.15, "O": -1.25, "N": -1.11}, "charges_of_unlike_sites_e": {"C1": 0.33, "C2": 0.34, "C3": -0.05, "C4": 0.55, "C5": -0.05, "H1": 0.04, "H2": 0.41, "H3": 0.03, "H4": 0.01, "H5": 0.62, "H6": 0.04, "H7": 0.01, "H8": 0.07}, "mean_basin_volumes_Å3": {"C": 9.1, "H": 5.5, "O": 15.7, "N": 11.3}}, "structure": {"cell": {"a": 5.445, "b": 6.756, "c": 7.116, "alpha": 100.19, "beta": 113.47, "gamma": 90.13}, "sites": [["C", "2i", -0.0051, 0.2114, 0.0713], ["C", "2i", 0.1407, 0.1325, 0.9332], ["C", "2i", 0.3501, 0.5237, 0.6204], ["C", "2i", 0.3847, 0.6831, 0.5295], ["C", "2i", 0.4648, 0.3436, 0.5915], ["H", "2i", 0.0977, 0.3529, 0.1758], ["H", "2i", 0.1615, 0.0503, 0.3055], ["H", "2i", 0.1333, 0.237, 0.8303], ["H", "2i", 0.2097, 0.7589, 0.0271], ["H", "2i", 0.1831, 0.8716, 0.6522], ["H", "2i", 0.2319, 0.5407, 0.7132], ["H", "2i", 0.352, 0.1193, 0.0316], ["H", "2i", 0.4331, 0.2179, 0.6573], ["O", "2i", 0.2832, 0.8635, 0.5557], ["N", "2i", 0.0245, 0.9332, 0.8026]], "relaxed_in": "r²SCAN+rVV10", "starting_structure": "a measured one from the Crystallography Open Database"}, "ground_state": {"method": "r²SCAN+rVV10", "program": "our DFT code", "energy_above_hull_meV_per_atom": 145, "magnetic_order": "none"}, "run_times": {"this_property": ["Our DFT code, r²SCAN+rVV10 single point with Bader charges (30 atoms, 180 k-points): 11 s on 16 vCPUs (AMD EPYC)."]}}